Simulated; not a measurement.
{"pair": "Ni–Ni", "atomic_numbers": [28, 28], "series": ["Short-range repulsion between Ni and another atom", "Short-range repulsion between two atoms of one element"], "about": "The energy of two neutral atoms as they're pushed together, over that of the separate atoms in the same method. It sets how an ion scatters and slows in plasma etching, sputtering and implantation. Each value is that of the lowest electronic state found with the nuclei at rest. A real collision can be too fast to stay in that state, and can eject electrons, and in a solid the neighbours change the last few eV.", "method": "All-electron calculations in PySCF, spin-unrestricted, with scalar relativity (spin-free X2C), Gaussian nuclei, density fitting and no spin–orbit coupling. The basis is Dyall's uncontracted all-electron triple-zeta one, to which we added even-tempered diffuse functions, and d and f functions in its gaps. It has no counterpoise correction. Of the functionals, r²SCAN is the main one, and only ωB97M-V has a term for dispersion.", "search": "At each distance r²SCAN searched the spins and the numbers of filled σ, π, δ and φ orbitals, in the like double-zeta basis, with real orbitals and the symmetry C2v. It moved one electron at a time, tried the neighbouring distances' configurations and orbitals, and tried opposite spins on the two atoms. The other methods ranked up to twelve of its configurations within 2 eV of its lowest, in that basis. Its own lowest few and each of theirs were then run in the triple-zeta basis, where each method gives its lowest. They all start from r²SCAN's orbitals, so they can miss a state that it puts higher or lacks, as where Hartree–Fock would part the two spins further, or slide into another of the same symmetry. No solution's stability was tested, so one may be a saddle point, and too high. For each free atom, up to eight within 2 eV were run in every method. A d-block atom was also run from every high-spin filling of its s and d orbitals, and of their hybrids. Under about 100 eV, Hartree–Fock then made a like search of its own for the pair, and gives the lower of its two results. MP2 and CCSD(T) weren't run on that search's states.", "correlated_methods": "CCSD(T) is unrestricted MP2 in the triple-zeta basis, plus the difference between CCSD(T) and MP2 in the double-zeta one, without its highest empty orbitals. For the pair it's the lowest over the configurations that are lowest in r²SCAN, ωB97M-V or MP2. A run with an amplitude over 0.6 has broken down, and isn't counted, for the pair or for an atom. CCSD(T) also needs the same Hartree–Fock determinant in both bases. So under 100 eV it isn't given where a jump in the difference between their MP2 correlation energies suggests otherwise, as at about 0.2% of points. MP2 and CCSD(T) correlate the outer 36 of the 56 electrons, and are given only at distances where a gap still lies between those and the rest. In MP2 tests of four heavy pairs that freeze shallow shells, that raised the repulsion by up to 4% at 20 to 110 eV, and by up to 16% at a few eV.", "formulas": "ZBL, Kr–C and Molière aren't calculations of this pair. They're the general screened Coulomb formulas that simulators of sputtering and implantation use, with the last two on Firsov's screening length, as in SDTrimSP's manual (Mutzke et al., report IPP 2019-02).", "numerical_checks": "A sample of 89 pairs was searched again, about twice as widely. Atoms with open d shells are the hardest to search, and there is one such atom in 39 of those pairs, and two in 14. Of the sample's 1845 distances, the second search was over 0.05 eV lower at 5 (at worst by 0.08 eV, for Mg–La at 2.2 Å, or 4% of its energy of 2.11 eV), and the first at 4 (at worst by 0.12 eV, for Br–Zr at 2 Å, or 7.1% of its energy of -1.67 eV). At 24 test geometries of 12 pairs, a much finer grid, exact integrals on the same density, and dropping fewer nearly dependent functions each moved r²SCAN's repulsion by at most 0.004 eV, and at most 0.7%.", "lab_check": "This sort of pair hasn't been checked against measurements, which we have only for pairs of noble gases. Pairs of noble gases missed our check against 26 curves of 14 pairs, which were fitted to the scattering of fast beams between 1954 and 1974, and mostly come from one review (Leonas, Sov. Phys. Usp. 15, 266 (1973)). At the middles of those curves, from 0.4 to 78 eV, r²SCAN's closest approach is off by a mean 5.4% (the mark was 5%, the signed mean is +3.7% and the worst 13%), CCSD(T)'s by 5.4% and the ZBL formula's by 9.7%. In its changes between pairs, of a mean 0.61 Å, r²SCAN is off by 21% (the mark was a third), with the right sign in 219 of the 222 over 0.1 Å.", "doubts": ["Some of these results are doubtful; see the notes after them."], "free_atoms_in_r²SCAN": {"Ni": {"spin": 2, "highest_filled_level_eV": -5.01}}, "energies_eV": [{"distance_Å": 0.25, "r²SCAN": 8302.2, "LDA": 8283.9, "PBE0": 8297.4, "ωB97M-V": 8302.1, "Hartree–Fock": 8305.9, "MP2": 8307.1, "CCSD(T)": 8304.3, "ZBL": 8466.1, "Kr–C": 8486.1, "Molière": 8439.8}, {"distance_Å": 0.3, "r²SCAN": 5369.5, "LDA": 5354.1, "PBE0": 5366.1, "ωB97M-V": 5370.1, "Hartree–Fock": 5374.8, "MP2": 5374.3, "CCSD(T)": 5371.9, "ZBL": 5512.3, "Kr–C": 5578.1, "Molière": 5727.2}, {"distance_Å": 0.35, "r²SCAN": 3668.3, "LDA": 3656.0, "PBE0": 3665.5, "ωB97M-V": 3669.2, "Hartree–Fock": 3671.5, "MP2": 3672.8, "CCSD(T)": 3670.1, "ZBL": 3744.5, "Kr–C": 3817.0, "Molière": 4068.2}, {"distance_Å": 0.4, "r²SCAN": 2524.2, "LDA": 2515.4, "PBE0": 2521.8, "ωB97M-V": 2524.9, "Hartree–Fock": 2525.2, "MP2": 2527.1, "CCSD(T)": 2524.7, "ZBL": 2629.4, "Kr–C": 2692.9, "Molière": 2985.1}, {"distance_Å": 0.45, "r²SCAN": 1722.1, "LDA": 1715.1, "PBE0": 1720.2, "ωB97M-V": 1722.6, "Hartree–Fock": 1721.9, "MP2": 1724.0, "CCSD(T)": 1721.7, "ZBL": 1896.4, "Kr–C": 1946.8, "Molière": 2242.6}, {"distance_Å": 0.5, "r²SCAN": 1200.0, "LDA": 1194.9, "PBE0": 1198.6, "ωB97M-V": 1200.8, "Hartree–Fock": 1198.9, "MP2": 1201.7, "CCSD(T)": 1199.5, "ZBL": 1397.9, "Kr–C": 1436.2, "Molière": 1714.4}, {"distance_Å": 0.6, "r²SCAN": 625.0, "LDA": 621.9, "PBE0": 624.3, "ωB97M-V": 626.1, "Hartree–Fock": 624.6, "MP2": 626.4, "CCSD(T)": 624.6, "ZBL": 799.9, "Kr–C": 820.8, "Molière": 1039.7}, {"distance_Å": 0.7, "r²SCAN": 354.0, "LDA": 351.8, "PBE0": 353.8, "ωB97M-V": 355.3, "Hartree–Fock": 355.8, "MP2": 355.1, "CCSD(T)": 354.1, "ZBL": 482.2, "Kr–C": 493.8, "Molière": 652.1}, {"distance_Å": 0.8, "r²SCAN": 211.8, "LDA": 209.7, "PBE0": 212.1, "ωB97M-V": 213.4, "Hartree–Fock": 216.3, "MP2": 212.4, "CCSD(T)": 212.6, "ZBL": 302.1, "Kr–C": 308.8, "Molière": 418.5}, {"distance_Å": 0.9, "r²SCAN": 126.1, "LDA": 123.9, "PBE0": 126.6, "ωB97M-V": 127.7, "Hartree–Fock": 132.1, "MP2": 126.5, "CCSD(T)": 127.2, "ZBL": 195.0, "Kr–C": 198.9, "Molière": 273.0}, {"distance_Å": 1.0, "r²SCAN": 74.62, "LDA": 72.58, "PBE0": 75.43, "ωB97M-V": 76.26, "Hartree–Fock": 81.83, "MP2": 74.15, "CCSD(T)": 75.72, "ZBL": 129.0, "Kr–C": 131.1, "Molière": 180.4}, {"distance_Å": 1.1, "r²SCAN": 43.86, "LDA": 41.47, "PBE0": 44.81, "ωB97M-V": 45.46, "Hartree–Fock": 52.47, "MP2": 43.06, "CCSD(T)": 44.89, "ZBL": 87.11, "Kr–C": 87.91, "Molière": 120.5}, {"distance_Å": 1.2, "r²SCAN": 25.61, "LDA": 23.01, "PBE0": 26.62, "ωB97M-V": 27.21, "Hartree–Fock": 34.1, "MP2": 24.44, "CCSD(T)": 26.63, "ZBL": 59.9, "Kr–C": 59.77, "Molière": 81.09}, {"distance_Å": 1.3, "r²SCAN": 14.55, "LDA": 12.14, "PBE0": 15.59, "ωB97M-V": 16.16, "Hartree–Fock": 22.95, "MP2": 12.46, "CCSD(T)": 15.28, "ZBL": 41.87, "Kr–C": 41.08, "Molière": 54.97}, {"distance_Å": 1.4, "r²SCAN": 7.729, "LDA": 5.469, "PBE0": 8.644, "ωB97M-V": 9.215, "Hartree–Fock": 16.01, "MP2": 5.461, "CCSD(T)": 8.548, "ZBL": 29.7, "Kr–C": 28.48, "Molière": 37.49}, {"distance_Å": 1.5, "r²SCAN": 3.549, "LDA": 1.391, "PBE0": 4.438, "ωB97M-V": 4.956, "Hartree–Fock": 11.5, "CCSD(T)": 4.314, "ZBL": 21.37, "Kr–C": 19.89, "Molière": 25.7}, {"distance_Å": 1.6, "r²SCAN": 1.007, "LDA": -1.046, "PBE0": 1.866, "ωB97M-V": 2.283, "Hartree–Fock": 8.301, "CCSD(T)": 1.792, "ZBL": 15.56, "Kr–C": 13.96, "Molière": 17.69}, {"distance_Å": 1.8, "r²SCAN": -1.421, "LDA": -3.241, "PBE0": -0.589, "ωB97M-V": -0.19, "Hartree–Fock": 4.392, "ZBL": 8.545, "Kr–C": 6.98, "Molière": 8.483}, {"distance_Å": 2.0, "r²SCAN": -2.049, "LDA": -3.769, "PBE0": -1.463, "ωB97M-V": -1.299, "Hartree–Fock": 2.638, "MP2": -3.316, "CCSD(T)": -1.345, "ZBL": 4.878, "Kr–C": 3.54, "Molière": 4.118}], "closest_approach": {"about": "The turning point of a head-on collision with that energy in the centre-of-mass frame, by interpolating each method's energies.", "values": [{"energy_eV": 1, "distance_Å": {"r²SCAN": 1.6, "LDA": 1.513, "PBE0": 1.65, "ωB97M-V": 1.681, "MP2": 1.518, "CCSD(T)": 1.652, "ZBL": 2.629, "Kr–C": 2.381, "Molière": 2.4}, "formulas'_errors_in_%_of_r²SCAN's_distance": {"ZBL": 64.3, "Kr–C": 48.8, "Molière": 49.9}, "of_the_methods_but_Hartree–Fock": {"spread_in_%_of_r²SCAN's_distance": 10.5, "against_ZBL": "all stop the atoms closer together"}}, {"energy_eV": 3, "distance_Å": {"r²SCAN": 1.518, "LDA": 1.454, "PBE0": 1.549, "ωB97M-V": 1.567, "Hartree–Fock": 1.945, "MP2": 1.456, "CCSD(T)": 1.545, "ZBL": 2.183, "Kr–C": 2.049, "Molière": 2.089}, "formulas'_errors_in_%_of_r²SCAN's_distance": {"ZBL": 43.9, "Kr–C": 35.0, "Molière": 37.6}, "of_the_methods_but_Hartree–Fock": {"spread_in_%_of_r²SCAN's_distance": 7.4, "against_ZBL": "all stop the atoms closer together"}}, {"energy_eV": 10, "distance_Å": {"r²SCAN": 1.361, "LDA": 1.327, "PBE0": 1.376, "ωB97M-V": 1.386, "Hartree–Fock": 1.543, "MP2": 1.329, "CCSD(T)": 1.374, "ZBL": 1.746, "Kr–C": 1.696, "Molière": 1.755}, "formulas'_errors_in_%_of_r²SCAN's_distance": {"ZBL": 28.3, "Kr–C": 24.6, "Molière": 28.9}, "of_the_methods_but_Hartree–Fock": {"spread_in_%_of_r²SCAN's_distance": 4.3, "against_ZBL": "all stop the atoms closer together"}}, {"energy_eV": 30, "distance_Å": {"r²SCAN": 1.171, "LDA": 1.156, "PBE0": 1.177, "ωB97M-V": 1.181, "Hartree–Fock": 1.231, "MP2": 1.165, "CCSD(T)": 1.178, "ZBL": 1.397, "Kr–C": 1.386, "Molière": 1.459}, "formulas'_errors_in_%_of_r²SCAN's_distance": {"ZBL": 19.3, "Kr–C": 18.3, "Molière": 24.6}, "of_the_methods_but_Hartree–Fock": {"spread_in_%_of_r²SCAN's_distance": 2.2, "against_ZBL": "all stop the atoms closer together"}}, {"energy_eV": 100, "distance_Å": {"r²SCAN": 0.944, "LDA": 0.94, "PBE0": 0.946, "ωB97M-V": 0.947, "Hartree–Fock": 0.957, "MP2": 0.944, "CCSD(T)": 0.946, "ZBL": 1.064, "Kr–C": 1.067, "Molière": 1.147}, "formulas'_errors_in_%_of_r²SCAN's_distance": {"ZBL": 12.7, "Kr–C": 13.0, "Molière": 21.4}, "of_the_methods_but_Hartree–Fock": {"spread_in_%_of_r²SCAN's_distance": 0.8, "against_ZBL": "all stop the atoms closer together"}}, {"energy_eV": 300, "distance_Å": {"r²SCAN": 0.732, "LDA": 0.73, "PBE0": 0.732, "ωB97M-V": 0.732, "Hartree–Fock": 0.733, "MP2": 0.732, "CCSD(T)": 0.732, "ZBL": 0.802, "Kr–C": 0.806, "Molière": 0.878}, "formulas'_errors_in_%_of_r²SCAN's_distance": {"ZBL": 9.6, "Kr–C": 10.2, "Molière": 20.0}, "of_the_methods_but_Hartree–Fock": {"spread_in_%_of_r²SCAN's_distance": 0.3, "against_ZBL": "all stop the atoms closer together"}}, {"energy_eV": 1000, "distance_Å": {"r²SCAN": 0.527, "LDA": 0.526, "PBE0": 0.526, "ωB97M-V": 0.527, "Hartree–Fock": 0.526, "MP2": 0.527, "CCSD(T)": 0.526, "ZBL": 0.559, "Kr–C": 0.564, "Molière": 0.608}, "formulas'_errors_in_%_of_r²SCAN's_distance": {"ZBL": 6.1, "Kr–C": 7.0, "Molière": 15.5}, "of_the_methods_but_Hartree–Fock": {"spread_in_%_of_r²SCAN's_distance": 0.2, "against_ZBL": "all stop the atoms closer together"}}, {"energy_eV": 3000, "distance_Å": {"r²SCAN": 0.3769, "LDA": 0.3765, "PBE0": 0.3768, "ωB97M-V": 0.377, "Hartree–Fock": 0.377, "MP2": 0.3771, "CCSD(T)": 0.377, "ZBL": 0.3809, "Kr–C": 0.3841, "Molière": 0.3992}, "formulas'_errors_in_%_of_r²SCAN's_distance": {"ZBL": 1.0, "Kr–C": 1.9, "Molière": 5.9}, "of_the_methods_but_Hartree–Fock": {"spread_in_%_of_r²SCAN's_distance": 0.2, "against_ZBL": "all stop the atoms closer together"}}]}, "momentum_transfer_cross_section": {"about": "The classical scattering integral of 1 − cos θ over the impact area, at that energy in the centre-of-mass frame, by our own quadrature. A calculated curve counts only where it's positive, so the pair's attraction is left out. The nuclear stopping is the energy that the moving atom loses to one at rest, integrated over the impact area, and so is that area times half its loss in a head-on collision. It's for the elements' mean masses, and leaves out electronic stopping.", "values": [{"energy_eV": 100, "area_Å²": {"r²SCAN": 3.23, "LDA": 3.2, "PBE0": 3.24, "ωB97M-V": 3.25, "MP2": 3.23, "CCSD(T)": 3.25, "ZBL": 4.21, "Kr–C": 4.22, "Molière": 4.8}, "formulas'_errors_in_%_of_r²SCAN's_area": {"ZBL": 30.2, "Kr–C": 30.6, "Molière": 48.6}, "nuclear_stopping": {"Ni on Ni": {"energy_in_the_laboratory_eV": 200, "eV_Å²": {"r²SCAN": 323.0, "ZBL": 421.0}}}}, {"energy_eV": 300, "area_Å²": {"r²SCAN": 2.03, "LDA": 2.03, "PBE0": 2.03, "ωB97M-V": 2.04, "MP2": 2.04, "CCSD(T)": 2.03, "ZBL": 2.46, "Kr–C": 2.49, "Molière": 2.93}, "formulas'_errors_in_%_of_r²SCAN's_area": {"ZBL": 21.0, "Kr–C": 22.5, "Molière": 44.0}, "nuclear_stopping": {"Ni on Ni": {"energy_in_the_laboratory_eV": 600, "eV_Å²": {"r²SCAN": 610.0, "ZBL": 738.0}}}}, {"energy_eV": 1000, "area_Å²": {"r²SCAN": 1.08, "LDA": 1.08, "PBE0": 1.08, "ωB97M-V": 1.08, "MP2": 1.08, "CCSD(T)": 1.08, "ZBL": 1.25, "Kr–C": 1.27, "Molière": 1.5}, "formulas'_errors_in_%_of_r²SCAN's_area": {"ZBL": 15.7, "Kr–C": 17.5, "Molière": 39.0}, "nuclear_stopping": {"Ni on Ni": {"energy_in_the_laboratory_eV": 2000, "eV_Å²": {"r²SCAN": 1080.0, "ZBL": 1250.0}}}}, {"energy_eV": 3000, "area_Å²": {"r²SCAN": 0.572, "LDA": 0.571, "PBE0": 0.572, "ωB97M-V": 0.572, "MP2": 0.573, "CCSD(T)": 0.572, "ZBL": 0.609, "Kr–C": 0.62, "Molière": 0.699}, "formulas'_errors_in_%_of_r²SCAN's_area": {"ZBL": 6.4, "Kr–C": 8.4, "Molière": 22.2}, "nuclear_stopping": {"Ni on Ni": {"energy_in_the_laboratory_eV": 6000, "eV_Å²": {"r²SCAN": 1720.0, "ZBL": 1830.0}}}}]}, "electronic_states": {"about": "In r²SCAN. The screening is the energy as a share of the bare nuclei's repulsion. The spin is the excess of electrons with one spin over those with the other, or 2S. Where S² is well over S(S + 1), the determinant mixes several spin states, and its spin needn't be the true ground state's. Other methods' spins are given where their lowest configuration's differs. A dipole is positive if the second atom's end is. The next configuration's energy is over the lowest's, and is given only where one that was run lies within 1 eV. It has to differ in its numbers of σ, π, δ or φ electrons, or of doubly filled orbitals.", "values": [{"distance_Å": 0.25, "screening": 0.184, "electrons": "23 σ, 24 π, 9 δ", "spin": 4, "S²": 6.01, "highest_filled_level_eV": -3.55, "starts_tried": 21}, {"distance_Å": 0.3, "screening": 0.143, "electrons": "24 σ, 24 π, 8 δ", "spin": 0, "S²": 1.01, "highest_filled_level_eV": -4.47, "spin_in_other_methods": {"Hartree–Fock": 2, "MP2": 2}, "next_configuration_eV": 0.31, "starts_tried": 17}, {"distance_Å": 0.35, "screening": 0.114, "electrons": "24 σ, 24 π, 8 δ", "spin": 0, "S²": 0.31, "highest_filled_level_eV": -5.8, "starts_tried": 9}, {"distance_Å": 0.4, "screening": 0.0894, "electrons": "25 σ, 24 π, 7 δ", "spin": 2, "S²": 2.01, "highest_filled_level_eV": -6.09, "starts_tried": 15}, {"distance_Å": 0.45, "screening": 0.0686, "electrons": "24 σ, 24 π, 8 δ", "spin": 0, "S²": 0.0, "highest_filled_level_eV": -5.52, "spin_in_other_methods": {"Hartree–Fock": 2}, "next_configuration_eV": 0.15, "starts_tried": 15}, {"distance_Å": 0.5, "screening": 0.0531, "electrons": "25 σ, 23 π, 8 δ", "spin": 2, "S²": 2.01, "highest_filled_level_eV": -5.41, "spin_in_other_methods": {"ωB97M-V": 0}, "next_configuration_eV": 0.21, "starts_tried": 12}, {"distance_Å": 0.6, "screening": 0.0332, "electrons": "25 σ, 23 π, 8 δ", "spin": 2, "S²": 2.01, "highest_filled_level_eV": -5.43, "next_configuration_eV": 0.45, "starts_tried": 12}, {"distance_Å": 0.7, "screening": 0.022, "electrons": "25 σ, 23 π, 8 δ", "spin": 2, "S²": 2.01, "highest_filled_level_eV": -5.5, "next_configuration_eV": 0.61, "starts_tried": 12}, {"distance_Å": 0.8, "screening": 0.015, "electrons": "25 σ, 23 π, 8 δ", "spin": 4, "S²": 6.0, "highest_filled_level_eV": -4.51, "next_configuration_eV": 0.7, "starts_tried": 16}, {"distance_Å": 0.9, "screening": 0.0101, "electrons": "24 σ, 24 π, 8 δ", "spin": 4, "S²": 6.01, "highest_filled_level_eV": -5.06, "spin_in_other_methods": {"Hartree–Fock": 6}, "next_configuration_eV": 0.15, "starts_tried": 16}, {"distance_Å": 1.0, "screening": 0.00661, "electrons": "25 σ, 23 π, 8 δ", "spin": 4, "S²": 6.01, "highest_filled_level_eV": -4.79, "spin_in_other_methods": {"LDA": 2}, "next_configuration_eV": 0.26, "starts_tried": 20}, {"distance_Å": 1.1, "screening": 0.00427, "electrons": "25 σ, 23 π, 8 δ", "spin": 2, "S²": 2.02, "highest_filled_level_eV": -4.05, "spin_in_other_methods": {"LDA": 0, "MP2": 0}, "next_configuration_eV": 0.08, "starts_tried": 22}, {"distance_Å": 1.2, "screening": 0.00272, "electrons": "25 σ, 23 π, 8 δ", "spin": 2, "S²": 2.02, "highest_filled_level_eV": -3.92, "spin_in_other_methods": {"LDA": 0, "PBE0": 0, "ωB97M-V": 0, "Hartree–Fock": 4, "CCSD(T)": 0}, "next_configuration_eV": 0.0, "starts_tried": 32}, {"distance_Å": 1.3, "screening": 0.00168, "electrons": "25 σ, 23 π, 8 δ", "spin": 2, "S²": 2.02, "highest_filled_level_eV": -3.45, "spin_in_other_methods": {"LDA": 0, "ωB97M-V": 0, "Hartree–Fock": 4, "MP2": 0, "CCSD(T)": 0}, "next_configuration_eV": 0.11, "starts_tried": 35}, {"distance_Å": 1.4, "screening": 0.000958, "electrons": "25 σ, 23 π, 8 δ", "spin": 2, "S²": 2.02, "highest_filled_level_eV": -3.24, "spin_in_other_methods": {"Hartree–Fock": 4, "MP2": 0}, "next_configuration_eV": 0.31, "starts_tried": 37}, {"distance_Å": 1.5, "screening": 0.000472, "electrons": "25 σ, 23 π, 8 δ", "spin": 2, "S²": 2.02, "highest_filled_level_eV": -3.38, "spin_in_other_methods": {"Hartree–Fock": 4, "MP2": 0}, "next_configuration_eV": 0.14, "starts_tried": 42}, {"distance_Å": 1.6, "screening": 0.000143, "electrons": "25 σ, 23 π, 8 δ", "spin": 2, "S²": 2.02, "highest_filled_level_eV": -3.57, "spin_in_other_methods": {"Hartree–Fock": 4, "MP2": 0}, "next_configuration_eV": 0.03, "starts_tried": 42}, {"distance_Å": 1.8, "screening": -0.000227, "electrons": "26 σ, 22 π, 8 δ", "spin": 2, "S²": 2.04, "highest_filled_level_eV": -3.75, "spin_in_other_methods": {"Hartree–Fock": 4}, "next_configuration_eV": 0.02, "starts_tried": 43}, {"distance_Å": 2.0, "screening": -0.000363, "electrons": "26 σ, 23 π, 7 δ", "spin": 2, "S²": 2.04, "highest_filled_level_eV": -3.65, "spin_in_other_methods": {"Hartree–Fock": 4, "MP2": 0}, "next_configuration_eV": 0.02, "starts_tried": 47}]}, "convergence_with_the_basis": [{"distance_Å": 0.4, "r²SCAN_eV": {"double_zeta": 2576.9, "triple_zeta": 2524.2, "quadruple_zeta": 2521.4}, "triple_over_quadruple_in_%": 0.1}, {"distance_Å": 0.7, "r²SCAN_eV": {"double_zeta": 362.7, "triple_zeta": 354.0, "quadruple_zeta": 353.2}, "triple_over_quadruple_in_%": 0.2}, {"distance_Å": 1.2, "r²SCAN_eV": {"double_zeta": 26.02, "triple_zeta": 25.61, "quadruple_zeta": 25.59}, "triple_over_quadruple_in_%": 0.0}, {"distance_Å": 1.5, "r²SCAN_eV": {"double_zeta": 3.607, "triple_zeta": 3.549, "quadruple_zeta": 3.557}, "triple_over_quadruple_in_%": -0.2}], "against_VASP": {"about": "How close VASP's PAW files can come. These are other runs than those above: r²SCAN without spin and with Fermi smearing of 0.3 eV, for the pair and its atoms, so that both codes treat spin and occupations alike. The values are free energies. VASP had its PBE-made files, a cubic box of 11 Å and the stated cutoff. Its error is against PySCF with all electrons, and includes those of its frozen cores, its overlapping spheres, its cutoff and its box, and that of PySCF's basis. The box's reached 3.5% in tests with Cs, at 3 eV. VASP's error is given as a percentage only where the all-electron repulsion is over 3 eV. A null is a run that didn't converge or finish, as VASP's may not where its spheres overlap far.", "values": [{"distance_Å": 0.9, "all_electrons_eV": 126.1, "VASP_eV": {"Ni at 400 eV": 27.26, "Ni_pv at 400 eV": 140.5, "Ni_sv_GW at 900 eV": 162.9}, "error_in_%": {"Ni at 400 eV": -78.4, "Ni_pv at 400 eV": 11.5, "Ni_sv_GW at 900 eV": 29.2}}, {"distance_Å": 1.0, "all_electrons_eV": 73.97, "VASP_eV": {"Ni at 400 eV": 18.89, "Ni_pv at 400 eV": 77.61, "Ni_sv_GW at 900 eV": 85.66}, "error_in_%": {"Ni at 400 eV": -74.5, "Ni_pv at 400 eV": 4.9, "Ni_sv_GW at 900 eV": 15.8}}, {"distance_Å": 1.1, "all_electrons_eV": 42.91, "VASP_eV": {"Ni at 400 eV": 15.0, "Ni_pv at 400 eV": 44.66, "Ni_sv_GW at 900 eV": 46.68}, "error_in_%": {"Ni at 400 eV": -65.0, "Ni_pv at 400 eV": 4.1, "Ni_sv_GW at 900 eV": 8.8}}, {"distance_Å": 1.2, "all_electrons_eV": 24.59, "VASP_eV": {"Ni at 400 eV": 11.63, "Ni_pv at 400 eV": 26.17, "Ni_sv_GW at 900 eV": 26.0}, "error_in_%": {"Ni at 400 eV": -52.7, "Ni_pv at 400 eV": 6.4, "Ni_sv_GW at 900 eV": 5.8}}, {"distance_Å": 1.3, "all_electrons_eV": 13.69, "VASP_eV": {"Ni at 400 eV": 8.201, "Ni_pv at 400 eV": 15.0, "Ni_sv_GW at 900 eV": 14.29}, "error_in_%": {"Ni at 400 eV": -40.1, "Ni_pv at 400 eV": 9.6, "Ni_sv_GW at 900 eV": 4.3}}, {"distance_Å": 1.4, "all_electrons_eV": 7.074, "VASP_eV": {"Ni at 400 eV": 4.985, "Ni_pv at 400 eV": 7.91, "Ni_sv_GW at 900 eV": 7.38}, "error_in_%": {"Ni at 400 eV": -29.5, "Ni_pv at 400 eV": 11.8, "Ni_sv_GW at 900 eV": 4.3}}, {"distance_Å": 1.5, "all_electrons_eV": 2.98, "VASP_eV": {"Ni at 400 eV": 2.305, "Ni_pv at 400 eV": 3.434, "Ni_sv_GW at 900 eV": 3.161}}, {"distance_Å": 1.6, "all_electrons_eV": 0.446, "VASP_eV": {"Ni at 400 eV": 0.291, "Ni_pv at 400 eV": 0.673, "Ni_sv_GW at 900 eV": 0.559}}, {"distance_Å": 1.8, "all_electrons_eV": -1.988, "VASP_eV": {"Ni at 400 eV": -1.939, "Ni_pv at 400 eV": -1.921, "Ni_sv_GW at 900 eV": -1.936}}, {"distance_Å": 2.0, "all_electrons_eV": -2.68, "VASP_eV": {"Ni at 400 eV": -2.628, "Ni_pv at 400 eV": -2.655, "Ni_sv_GW at 900 eV": -2.648}}, {"distance_Å": 2.2, "all_electrons_eV": -2.663, "VASP_eV": {"Ni at 400 eV": -2.62, "Ni_pv at 400 eV": -2.643, "Ni_sv_GW at 900 eV": -2.637}}]}, "notes_on_the_results": {"doubts": ["The free Ni atom was run several times, for different pairs, and ended in determinants within 0.001 eV of each other, which differ in how its open shell is filled. Their highest filled levels run from -5.02 to -4.99 eV, so that level is unsure by 0.6%.", "CCSD(T) isn't given at 1.8 Å, where its two bases seem to have ended in unlike determinants.", "At 1.6 Å a coupled-cluster amplitude is over 0.25, so one determinant describes the pair poorly, and MP2 and CCSD(T) are less sure there.", "At 1.3, 1.4, 1.5, 1.6, 2 Å MP2 is over 1.5 eV and over 10% from CCSD(T), so its second order isn't enough there."]}, "run_times": ["a free atom's levels in PySCF, in r²SCAN and then Hartree–Fock, to choose its frozen core (1 atoms): 14 s on 16 vCPUs (AMD EPYC).", "all-electron runs of a free atom in PySCF: a search of its configurations in r²SCAN, and then LDA, PBE0, ωB97M-V, Hartree–Fock, MP2 and CCSD(T) (1 atoms): 123 s on 16 vCPUs (AMD EPYC).", "all-electron runs of the pair at each distance in PySCF: a search of its configurations in r²SCAN, and then LDA, PBE0, ωB97M-V, Hartree–Fock, MP2 and CCSD(T) (2 atoms): 7,785 s on 32 vCPUs (AMD EPYC).", "a search of the pair's configurations, in all-electron Hartree–Fock in PySCF (2 atoms): 2,233 s on 16 vCPUs (AMD EPYC).", "all-electron runs of a free atom in PySCF, from each high-spin filling of its s and d orbitals: r²SCAN, LDA, PBE0, ωB97M-V, Hartree–Fock, MP2 and CCSD(T) (1 atoms): 142 s on 16 vCPUs (AMD EPYC).", "all-electron r²SCAN single points without spin in PySCF, of the pair and its atoms (2 atoms): 96 s on 16 vCPUs (AMD EPYC)."]}